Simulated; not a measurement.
{"formula": "CrIrPt2", "space_group": "P4/mmm", "property": "Mössbauer parameters", "of": {"nucleus": "193Ir"}, "method": {"name": "r²SCAN", "program": "dft", "known_error": "These runs use the DFT code's usual PAW data, as the ground state did."}, "notes": ["The hyperfine field rests on the calculated magnetic order, leaves out its orbital and dipolar parts, which can be as large, and isn't given as a value. It has hardly been tested at this nucleus, and may be several times off.", "Spin–orbit coupling is left out, which can move the gradients at and beside Ir and Pt. In our tests it moved some heavy elements' by next to nothing, and Bi's in Bi₂Se₃ by over half.", "The gradients are those of the magnetic state, whose order, uneven filling of the orbitals or slight distortion can give a site a gradient or an asymmetry that the structure's symmetry forbids.", "The remaining notes are on the crystal's structure and ground state.", "r²SCAN puts the magnetic metals Cr, Fe and Co too low in energy beside many of their compounds, so one that has been made can seem unstable, most of all where that element is among its competing phases.", "r²SCAN can give a metal moments that are too large, or that the real one lacks, and can choose the wrong order."], "structure": {"cell": {"a": 3.851, "c": 3.887}, "sites": [["Cr", "1a", 0, 0, 0], ["Ir", "1c", 0.5, 0.5, 0], ["Pt", "2e", 0, 0.5, 0.5]], "relaxed_in": "r²SCAN", "starting_structure": "a calculated one from the Alexandria database"}, "values": {"sites": {"Ir": {"isomer_shift_mm_per_s": 0.0, "quadrupole_splitting_mm_per_s": -0.55, "Vzz_1e21_V_per_m2": -3.59, "asymmetry": 0, "Vzz_axis": "along c", "contact_hyperfine_field_T": null}}}, "ground_state": {"method": "r²SCAN", "program": "dft", "energy_above_hull_meV_per_atom": 67, "magnetic_order": "ferromagnetic"}, "notes_on_the_results": {"notes": ["The parameters are for atoms at rest. Velocities are for the γ ray of 73 keV. The splitting has the sign of eQVzz, for the ground level's tabulated quadrupole moment Q of +751 mb (Stone, IAEA, INDC(NDS)-0833, 2021).", "At Ir the calculation gives a contact hyperfine field of −67.8 T, counted as positive along the crystal's net spin moment.", "By Löwdin's projections in the DFT code, Ir's d orbitals hold 7.98 electrons, and dxy + dx²−y² − (dxz + dyz)/2 − dz² is +0.07, with z along the axis of Vzz. These counts move charge from anions to cations, so they compare only between sites with like neighbours, and to about 0.03 electron. A positive imbalance makes Vzz more positive, but uneven p orbitals, which aren't counted, often outweigh it.", "The isomer shift is against Ir metal, from the density at the nucleus by a straight line that is fitted to the measured shifts of 7 sites. So few sites make the known error itself unsure, and five of them are complex ions, which we calculated in salts of our own choice."]}, "run_times": {"this_property": ["r²SCAN single point with electric field gradients (4 atoms, 17,100 k-points, spin-polarised): 87 s on 16 vCPUs (Intel Xeon).", "r²SCAN single point with electric field gradients on a coarser k-mesh as a check (4 atoms, 6,750 k-points, spin-polarised): 3.5 min on 4 vCPUs (Intel Xeon).", "r²SCAN single point (4 atoms, 3,456 k-points, spin-polarised): 89 s on 4 vCPUs (AMD EPYC).", "Together these used 43 vCPU-minutes."]}}